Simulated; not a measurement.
{"formula": "Bi4Se3", "space_group": "R-3m", "property": "core-level shift in X-ray photoemission", "of": {"line": "Bi 4f", "reference": "bismuth, in space group 166"}, "method": {"name": "r²SCAN without spin–orbit coupling, with a core electron lifted to the Fermi level on one atom in a supercell of 112 atoms, and the valence electrons relaxed (ΔSCF). Our own script subtracts the reference crystal's result", "program": "VASP 6.6.1", "known_error": "In our tests on 43 lines of metals it missed the measured shifts by 0.3 eV on average, and Pd's and Pt's in intermetallics were about 0.6 too high."}, "notes": ["The sites of Bi are numbered as the structure lists them, and a value without a site is the mean over its atoms.", "A positive shift is a higher binding energy than the reference's. The initial-state part is from the level's depth in the ground state, and the screening part is positive where the hole is screened less well than in the reference. Satellites, vibrations and surfaces are left out.", "The level's depth is from the crystal's own cell, and the screening part from two runs of the supercell with the same settings, with the hole and without. There the hole's atom is a species of its own, and the others may have softer PAW files.", "The reference was calculated at its measured structure."], "caution": "Some of these results are doubtful; see the notes after them.", "structure": {"cell": {"a": 4.269, "c": 40.78}, "sites": [["Bi", "6c", 0, 0, 0.1456], ["Bi", "6c", 0, 0, 0.2879], ["Se", "3a", 0, 0, 0], ["Se", "6c", 0, 0, 0.4156]], "relaxed_in": "r²SCAN+rVV10", "starting_structure": "a measured one from the Crystallography Open Database"}, "values": {"binding_energy_from_the_fermi_level_eV": 157.36, "binding_energy_shift_eV": 0.36, "initial_state_part_eV": 0.38, "screening_part_eV": -0.02, "binding_energy_from_the_fermi_level_by_site_eV": {"Bi1": 156.62, "Bi2": 158.1}, "binding_energy_shift_by_site_eV": {"Bi1": -0.38, "Bi2": 1.1}, "initial_state_part_by_site_eV": {"Bi1": -0.37, "Bi2": 1.13}, "screening_part_by_site_eV": {"Bi1": -0.01, "Bi2": -0.03}, "counted_from": "the Fermi level", "reference_counted_from": "the Fermi level"}, "ground_state": {"method": "r²SCAN+rVV10", "program": "our DFT code", "energy_above_hull_meV_per_atom": 5, "magnetic_order": "none"}, "notes_on_the_results": {"notes": ["In the supercell of the reference, bismuth, the hole raises the Fermi level by 0.3 eV, so these energies may all be too low by up to that much.", "The remaining notes are on the crystal's structure and ground state.", "The ground state's bands, in r²SCAN+rVV10, touch or overlap only slightly, and that functional can close a real gap."]}, "run_times": {"this_property": ["VASP, r²SCAN ground state with its core levels, 2 runs: 60 s (2 atoms, 15×15×15 k-mesh) and 1.7 min (7 atoms, 432 k-points) on 16 vCPUs (AMD EPYC).", "VASP, r²SCAN ΔSCF core-level binding energy from a ground state and a core-hole run, 3 runs: from 3.5 min (32 atoms, 3×3×3 k-mesh) to 31 min (112 atoms, 2×2×2 k-mesh) on 16 vCPUs (AMD EPYC), summing to 48 min.", "Together these used 14 vCPU-hours.", "Its runs, timed or not, include those on its reference."]}}